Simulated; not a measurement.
{"material": "amorphous MgO on GaAs", "family": "amorphous insulators on silicon, germanium and other cubic channels", "design": {"channel": "GaAs", "host": "Mg", "guest": null, "share": 0.4, "nitrogen": 0}, "what": "one periodic stack of amorphous MgO and GaAs(001), with two interfaces", "formula": "Ga48Mg83As40O95", "method": "A stack is periodic, with two abrupt interfaces on GaAs(001), and has no native oxide, interlayer, hydrogen or fixed charge. Both of the channel's faces end in Ga. The insulator has just enough extra anions to take the electrons of the faces' cut bonds. The insulator was melted and quenched between the faces by the learned potential PET-MAD, with every mass set to 25 u, under restraints that keep the channel whole, its back bonds free of anions, the anions apart and the film unpolarised. Then r²SCAN relaxed it for up to about eight steps at one k-point, with the channel's inner planes held, and lined up the two sides by the potentials at their atoms. The insulator's edges are medians over 6 cells of the glass alone, which PET-MAD quenched and r²SCAN relaxed. They are from PBE0 with 1/ε∞ of exact exchange, in one snapshot of PET-MAD's zero-point and 300 K vibrations. The channel's edges are HSE06's at r²SCAN's lattice, with the valence edge raised as spin–orbit coupling raises r²SCAN's. The code is our DFT code, but for the channel's lattice and spin–orbit shift and the glass's ε∞, which are VASP's.", "check_against_measurements": {"summary": "This method failed its check, against internal photoemission from one group on 12 channels and photoemission from seven groups on silicon. Between channels, a change in the insulator's conduction edge over the channel's valence edge was 0.68 eV off (root mean square), where 0.5 was allowed and predicting no change gives 0.70. A change of insulator was 0.69 eV off for electrons, against 0.64, and 0.87 for holes, against 0.92. Without silica, both were about twice as far off as predicting no change. Against internal photoemission, the conduction edges of insulators other than silica lay 0.5 eV too low on silicon, on average, and 0.5 eV too high on germanium. Barriers for holes were 0.7 eV too high on average, and Al₂O₃'s and HfO₂'s on silicon 0.9 to 2.3 eV too high. Nine of the alloy channels weren't compared, SiGe among them. The channel's gap, which the barrier for electrons subtracts, is unchecked, as are the density, the permittivity and the bonds.", "properties": {}}, "caveats": ["The potential feels no long-range field, and it sets where the ions near the interface end up, and so the interface's dipole. Melting eight pairs again in r²SCAN moved their mean barriers by up to 0.7 eV, and the standard errors leave that out.", "A stack has a gap if r²SCAN gives it over 0.3 eV at its one k-point. The others are averaged in, and the mean is unsound if they are the majority.", "By our own rule, a cell is partly crystallised if its cations' strongest Bragg peak is over half a perfect crystal's. Glassy ones have 0.15 to 0.4 of it, and some lie between.", "The hybrid's gaps of these glasses can miss those of real films by about 2 eV either way. Silica's is 9.9 eV against a measured 8.9 (Afanas'ev and Stesmans, 2000)."], "this_stack": {"electron_barrier_ev": 1.674, "hole_barrier_ev": 2.755, "r2scan_gap_at_one_k_point_ev": 1.644}, "mean_of_all_stacks": {"electron_barrier_ev": 1.651, "hole_barrier_ev": 2.778, "percent_with_a_gap": 100.0}, "partly_crystallised": false, "strongest_bragg_peak_of_the_cations": 0.317, "mean_atom_of_the_channel_faces": {"bonds_to_insulator_anions": 2.0, "bonds_to_insulator_cations": 0.375, "bonds_along_the_face": 0.0, "share_with_under_four_bonds": 0.062}, "largest_force_left_ev_angstrom": 0.096, "quench_ps": 13.8, "structure_from_learned_potential": {"lattice_angstrom": [[11.336, 0.0, 0.0], [0.0, 11.336, 0.0], [0.0, 0.0, 32.427]], "sites_fractional": [["Ga", 0.0419, 0.9958, 0.4438], ["Ga", 0.2096, 0.2533, 0.4393], ["Ga", 0.9747, 0.4875, 0.4397], ["Ga", 0.282, 0.7709, 0.4372], ["Ga", 0.4629, 0.997, 0.4376], ["Ga", 0.7569, 0.2794, 0.4328], ["Ga", 0.5203, 0.5093, 0.4406], ["Ga", 0.7058, 0.7553, 0.4446], ["As", 0.112, 0.3853, 0.3925], ["As", 0.3574, 0.1393, 0.3958], ["As", 0.1345, 0.8715, 0.3919], ["As", 0.3801, 0.6199, 0.3965], ["As", 0.6206, 0.3822, 0.3908], ["As", 0.8741, 0.1136, 0.3978], ["As", 0.6058, 0.8804, 0.3943], ["As", 0.8638, 0.6394, 0.4005], ["Ga", 0.9939, 0.245, 0.3508], ["Ga", 0.2509, 0.0039, 0.3489], ["Ga", 0.9963, 0.7482, 0.3514], ["Ga", 0.2495, 0.5006, 0.3504], ["Ga", 0.4944, 0.2481, 0.3498], ["Ga", 0.7464, 0.9974, 0.3514], ["Ga", 0.4982, 0.7475, 0.3496], ["Ga", 0.7557, 0.509, 0.3504], ["As", 0.125, 0.125, 0.3059], ["As", 0.375, 0.375, 0.3059], ["As", 0.125, 0.625, 0.3059], ["As", 0.375, 0.875, 0.3059], ["As", 0.625, 0.125, 0.3059], ["As", 0.875, 0.375, 0.3059], ["As", 0.625, 0.625, 0.3059], ["As", 0.875, 0.875, 0.3059], ["Ga", 0.0, 0.0, 0.2622], ["Ga", 0.25, 0.25, 0.2622], ["Ga", 0.0, 0.5, 0.2622], ["Ga", 0.25, 0.75, 0.2622], ["Ga", 0.5, 0.0, 0.2622], ["Ga", 0.75, 0.25, 0.2622], ["Ga", 0.5, 0.5, 0.2622], ["Ga", 0.75, 0.75, 0.2622], ["As", 0.125, 0.375, 0.2185], ["As", 0.375, 0.125, 0.2185], ["As", 0.125, 0.875, 0.2185], ["As", 0.375, 0.625, 0.2185], ["As", 0.625, 0.375, 0.2185], ["As", 0.875, 0.125, 0.2185], ["As", 0.625, 0.875, 0.2185], ["As", 0.875, 0.625, 0.2185], ["Ga", 0.0, 0.25, 0.1748], ["Ga", 0.25, 0.0, 0.1748], ["Ga", 0.0, 0.75, 0.1748], ["Ga", 0.25, 0.5, 0.1748], ["Ga", 0.5, 0.25, 0.1748], ["Ga", 0.75, 0.0, 0.1748], ["Ga", 0.5, 0.75, 0.1748], ["Ga", 0.75, 0.5, 0.1748], ["As", 0.125, 0.125, 0.1311], ["As", 0.375, 0.375, 0.1311], ["As", 0.125, 0.625, 0.1311], ["As", 0.375, 0.875, 0.1311], ["As", 0.625, 0.125, 0.1311], ["As", 0.875, 0.375, 0.1311], ["As", 0.625, 0.625, 0.1311], ["As", 0.875, 0.875, 0.1311], ["Ga", 0.0027, 0.0011, 0.0871], ["Ga", 0.2445, 0.259, 0.0881], ["Ga", 0.0021, 0.5053, 0.0895], ["Ga", 0.2586, 0.7439, 0.086], ["Ga", 0.5093, 0.9952, 0.0862], ["Ga", 0.7514, 0.2471, 0.0865], ["Ga", 0.5019, 0.4985, 0.0872], ["Ga", 0.7439, 0.7608, 0.0874], ["As", 0.1423, 0.4081, 0.0445], ["As", 0.3859, 0.1371, 0.0481], ["As", 0.1289, 0.8684, 0.042], ["As", 0.399, 0.6326, 0.0399], ["As", 0.6227, 0.3711, 0.0427], ["As", 0.9004, 0.1475, 0.043], ["As", 0.6431, 0.8902, 0.0344], ["As", 0.8816, 0.6418, 0.0494], ["Ga", 0.9985, 0.3197, 0.0011], ["Ga", 0.2455, 0.024, 0.013], ["Ga", 0.9756, 0.7716, 0.998], ["Ga", 0.2837, 0.512, 0.9923], ["Ga", 0.4745, 0.2732, 0.997], ["Ga", 0.8026, 0.0199, 0.9947], ["Ga", 0.5583, 0.7204, 0.9941], ["Ga", 0.762, 0.5073, 0.011], ["O", 0.0079, 0.0884, 0.8959], ["Mg", 0.2329, 0.2558, 0.9481], ["Mg", 0.5481, 0.5202, 0.8297], ["O", 0.7126, 0.2411, 0.4875], ["Mg", 0.4982, 0.0023, 0.6328], ["O", 0.9163, 0.9133, 0.97], ["Mg", 0.0708, 0.8745, 0.6796], ["Mg", 0.7751, 0.1785, 0.7207], ["Mg", 0.9659, 0.7927, 0.5944], ["O", 0.37, 0.2298, 0.6975], ["O", 0.5168, 0.6498, 0.5571], ["Mg", 0.9548, 0.5002, 0.6401], ["Mg", 0.9339, 0.0334, 0.6409], ["Mg", 0.5956, 0.1565, 0.577], ["O", 0.4997, 0.4268, 0.4911], ["O", 0.8733, 0.0578, 0.5034], ["O", 0.3263, 0.0633, 0.6223], ["O", 0.9043, 0.8561, 0.866], ["Mg", 0.3899, 0.6331, 0.9092], ["Mg", 0.5386, 0.1581, 0.7039], ["Mg", 0.946, 0.8542, 0.7956], ["O", 0.7277, 0.5153, 0.7319], ["Mg", 0.6107, 0.5545, 0.5185], ["O", 0.2979, 0.2113, 0.8007], ["O", 0.7425, 0.1046, 0.8548], ["O", 0.496, 0.518, 0.8868], ["Mg", 0.7264, 0.5497, 0.6029], ["Mg", 0.1273, 0.6923, 0.9193], ["Mg", 0.8275, 0.915, 0.7249], ["O", 0.9561, 0.7335, 0.5388], ["Mg", 0.3771, 0.131, 0.8859], ["Mg", 0.0264, 0.3066, 0.5903], ["O", 0.7223, 0.7686, 0.7224], ["O", 0.8554, 0.2165, 0.7701], ["O", 0.456, 0.9834, 0.6926], ["Mg", 0.703, 0.7515, 0.7921], ["O", 0.4846, 0.465, 0.7413], ["Mg", 0.3099, 0.6787, 0.6912], ["O", 0.6184, 0.6267, 0.464], ["Mg", 0.6874, 0.451, 0.6787], ["O", 0.8295, 0.6869, 0.6185], ["O", 0.7573, 0.4997, 0.5448], ["O", 0.7852, 0.9395, 0.7898], ["Mg", 0.4645, 0.7845, 0.8155], ["O", 0.0984, 0.232, 0.7344], ["O", 0.9646, 0.5923, 0.6937], ["Mg", 0.3471, 0.6648, 0.5329], ["O", 0.8022, 0.4213, 0.6349], ["O", 0.0225, 0.4737, 0.7701], ["Mg", 0.0754, 0.0576, 0.7469], ["Mg", 0.5395, 0.2464, 0.4926], ["O", 0.5542, 0.6503, 0.7923], ["Mg", 0.6014, 0.0705, 0.9292], ["O", 0.0328, 0.0417, 0.8083], ["O", 0.2338, 0.3211, 0.4903], ["Mg", 0.3498, 0.5577, 0.7666], ["O", 0.5452, 0.0783, 0.4761], ["O", 0.0164, 0.1376, 0.6019], ["Mg", 0.7431, 0.2502, 0.6396], ["Mg", 0.1692, 0.8357, 0.7606], ["Mg", 0.8878, 0.1096, 0.5612], ["Mg", 0.8422, 0.7923, 0.9202], ["Mg", 0.0771, 0.9332, 0.8576], ["O", 0.8706, 0.4141, 0.9819], ["Mg", 0.5155, 0.3518, 0.9088], ["O", 0.0616, 0.5877, 0.8733], ["O", 0.2605, 0.5273, 0.7139], ["O", 0.1499, 0.8629, 0.9114], ["O", 0.8018, 0.6119, 0.8916], ["Mg", 0.5857, 0.6166, 0.7351], ["O", 0.2656, 0.0186, 0.8516], ["O", 0.4803, 0.9338, 0.783], ["O", 0.5056, 0.2083, 0.9469], ["O", 0.3376, 0.8263, 0.5576], ["O", 0.2343, 0.7147, 0.489], ["O", 0.2166, 0.0468, 0.5427], ["Mg", 0.0945, 0.4815, 0.713], ["Mg", 0.0639, 0.7132, 0.4931], ["O", 0.6898, 0.0224, 0.7152], ["Mg", 0.2339, 0.8987, 0.5118], ["Mg", 0.042, 0.2195, 0.6767], ["Mg", 0.5125, 0.8273, 0.5662], ["O", 0.1005, 0.795, 0.8165], ["O", 0.3518, 0.3688, 0.9748], ["Mg", 0.9368, 0.2045, 0.4797], ["Mg", 0.2633, 0.7987, 0.6105], ["O", 0.6794, 0.6145, 0.9798], ["Mg", 0.5988, 0.8779, 0.6978], ["Mg", 0.7597, 0.8549, 0.619], ["Mg", 0.8837, 0.5665, 0.7528], ["Mg", 0.641, 0.5761, 0.9214], ["O", 0.3131, 0.7363, 0.7754], ["Mg", 0.2656, 0.2104, 0.7439], ["Mg", 0.7103, 0.0353, 0.4848], ["O", 0.4793, 0.734, 0.7067], ["O", 0.4593, 0.2286, 0.5474], ["O", 0.2538, 0.5996, 0.9461], ["Mg", 0.8407, 0.058, 0.904], ["Mg", 0.8927, 0.888, 0.518], ["O", 0.1033, 0.0494, 0.6746], ["Mg", 0.9291, 0.6817, 0.8501], ["O", 0.7627, 0.1312, 0.9527], ["Mg", 0.5606, 0.8452, 0.8992], ["Mg", 0.6339, 0.3677, 0.7566], ["O", 0.8858, 0.3586, 0.4551], ["Mg", 0.9393, 0.5222, 0.9207], ["O", 0.3572, 0.7502, 0.8661], ["O", 0.0301, 0.4898, 0.5818], ["Mg", 0.3927, 0.231, 0.6354], ["O", 0.5595, 0.1669, 0.6361], ["O", 0.3519, 0.9016, 0.4631], ["O", 0.7544, 0.2137, 0.578], ["Mg", 0.158, 0.0384, 0.6028], ["Mg", 0.9197, 0.5676, 0.5419], ["O", 0.3563, 0.6729, 0.6327], ["Mg", 0.3789, 0.0694, 0.5588], ["O", 0.0662, 0.3022, 0.8332], ["O", 0.8643, 0.6916, 0.7952], ["O", 0.0713, 0.304, 0.9523], ["O", 0.5881, 0.5498, 0.6399], ["Mg", 0.7671, 0.4354, 0.8676], ["O", 0.8973, 0.3659, 0.8963], ["Mg", 0.3832, 0.4091, 0.6952], ["Mg", 0.3267, 0.3358, 0.8404], ["Mg", 0.038, 0.2685, 0.893], ["Mg", 0.3529, 0.0448, 0.7987], ["Mg", 0.0757, 0.9952, 0.9403], ["Mg", 0.7937, 0.306, 0.941], ["O", 0.6669, 0.399, 0.8201], ["Mg", 0.8695, 0.1005, 0.8115], ["O", 0.8851, 0.8782, 0.6657], ["Mg", 0.4342, 0.5376, 0.6031], ["Mg", 0.1354, 0.446, 0.5293], ["Mg", 0.2091, 0.4336, 0.6112], ["O", 0.5941, 0.8471, 0.633], ["O", 0.4607, 0.9856, 0.9063], ["O", 0.0973, 0.1432, 0.4635], ["Mg", 0.8427, 0.707, 0.6805], ["O", 0.619, 0.8133, 0.8443], ["O", 0.0559, 0.8896, 0.4868], ["O", 0.0283, 0.5402, 0.4912], ["O", 0.3673, 0.4022, 0.6337], ["O", 0.2776, 0.5046, 0.8201], ["O", 0.2329, 0.83, 0.6975], ["O", 0.8654, 0.9406, 0.5827], ["O", 0.9748, 0.6858, 0.9497], ["O", 0.2511, 0.0133, 0.7492], ["O", 0.4785, 0.2547, 0.8611], ["Mg", 0.3511, 0.3589, 0.5345], ["O", 0.8724, 0.1686, 0.6711], ["Mg", 0.1017, 0.4702, 0.8266], ["O", 0.5184, 0.7216, 0.9386], ["O", 0.7436, 0.8573, 0.486], ["Mg", 0.2817, 0.0225, 0.6846], ["Mg", 0.623, 0.2289, 0.8288], ["Mg", 0.1598, 0.155, 0.8349], ["O", 0.5327, 0.9961, 0.5707], ["Mg", 0.7946, 0.3298, 0.5342], ["O", 0.673, 0.4034, 0.9195], ["O", 0.2047, 0.086, 0.965], ["Mg", 0.2319, 0.6873, 0.8289], ["O", 0.1939, 0.3078, 0.5693], ["Mg", 0.3879, 0.8686, 0.7354], ["Mg", 0.52, 0.7019, 0.6498], ["O", 0.2959, 0.5154, 0.5571], ["O", 0.7138, 0.9221, 0.9157], ["Mg", 0.3104, 0.8996, 0.8915], ["Mg", 0.628, 0.0203, 0.773], ["Mg", 0.9979, 0.3038, 0.777], ["O", 0.2441, 0.249, 0.8886], ["O", 0.9687, 0.2732, 0.5333], ["O", 0.5889, 0.1875, 0.7708], ["Mg", 0.7424, 0.9234, 0.851], ["O", 0.6606, 0.2919, 0.6981], ["O", 0.1088, 0.8627, 0.6169], ["Mg", 0.1468, 0.1941, 0.5251], ["O", 0.0055, 0.8936, 0.7389], ["O", 0.0811, 0.3807, 0.6543]]}, "structure_after_r2scan": {"lattice_angstrom": [[11.336, 0.0, 0.0], [0.0, 11.336, 0.0], [0.0, 0.0, 32.427]], "sites_fractional": [["Ga", 0.0228, 0.9826, 0.4537], ["Ga", 0.2074, 0.2369, 0.439], ["Ga", 0.9777, 0.4757, 0.4378], ["Ga", 0.2762, 0.7592, 0.4359], ["Ga", 0.4635, 0.9808, 0.4372], ["Ga", 0.7564, 0.2677, 0.4292], ["Ga", 0.5199, 0.4971, 0.4388], ["Ga", 0.7074, 0.7382, 0.4417], ["As", 0.116, 0.3756, 0.3918], ["As", 0.3574, 0.1282, 0.3962], ["As", 0.1241, 0.8706, 0.3956], ["As", 0.379, 0.6128, 0.3954], ["As", 0.6196, 0.375, 0.3888], ["As", 0.8716, 0.1077, 0.395], ["As", 0.6062, 0.8696, 0.3928], ["As", 0.8665, 0.6304, 0.3994], ["Ga", 0.9917, 0.2419, 0.3506], ["Ga", 0.2439, 0.9971, 0.3505], ["Ga", 0.9965, 0.7478, 0.3521], ["Ga", 0.2478, 0.497, 0.3501], ["Ga", 0.4902, 0.2423, 0.35], ["Ga", 0.7424, 0.9934, 0.3507], ["Ga", 0.4941, 0.7421, 0.3489], ["Ga", 0.7542, 0.505, 0.3501], ["As", 0.125, 0.125, 0.3059], ["As", 0.375, 0.375, 0.3059], ["As", 0.125, 0.625, 0.3059], ["As", 0.375, 0.875, 0.3059], ["As", 0.625, 0.125, 0.3059], ["As", 0.875, 0.375, 0.3059], ["As", 0.625, 0.625, 0.3059], ["As", 0.875, 0.875, 0.3059], ["Ga", 0.0, 0.0, 0.2622], ["Ga", 0.25, 0.25, 0.2622], ["Ga", 0.0, 0.5, 0.2622], ["Ga", 0.25, 0.75, 0.2622], ["Ga", 0.5, 0.0, 0.2622], ["Ga", 0.75, 0.25, 0.2622], ["Ga", 0.5, 0.5, 0.2622], ["Ga", 0.75, 0.75, 0.2622], ["As", 0.125, 0.375, 0.2185], ["As", 0.375, 0.125, 0.2185], ["As", 0.125, 0.875, 0.2185], ["As", 0.375, 0.625, 0.2185], ["As", 0.625, 0.375, 0.2185], ["As", 0.875, 0.125, 0.2185], ["As", 0.625, 0.875, 0.2185], ["As", 0.875, 0.625, 0.2185], ["Ga", 0.0, 0.25, 0.1748], ["Ga", 0.25, 0.0, 0.1748], ["Ga", 0.0, 0.75, 0.1748], ["Ga", 0.25, 0.5, 0.1748], ["Ga", 0.5, 0.25, 0.1748], ["Ga", 0.75, 0.0, 0.1748], ["Ga", 0.5, 0.75, 0.1748], ["Ga", 0.75, 0.5, 0.1748], ["As", 0.125, 0.125, 0.1311], ["As", 0.375, 0.375, 0.1311], ["As", 0.125, 0.625, 0.1311], ["As", 0.375, 0.875, 0.1311], ["As", 0.625, 0.125, 0.1311], ["As", 0.875, 0.375, 0.1311], ["As", 0.625, 0.625, 0.1311], ["As", 0.875, 0.875, 0.1311], ["Ga", 0.0027, 0.0001, 0.0861], ["Ga", 0.2462, 0.2554, 0.0881], ["Ga", 0.0042, 0.5016, 0.0896], ["Ga", 0.2598, 0.7417, 0.0859], ["Ga", 0.5104, 0.9919, 0.0857], ["Ga", 0.7527, 0.2441, 0.0858], ["Ga", 0.5019, 0.4962, 0.0865], ["Ga", 0.7436, 0.7592, 0.0871], ["As", 0.1395, 0.3988, 0.0438], ["As", 0.3814, 0.129, 0.0479], ["As", 0.1248, 0.8596, 0.042], ["As", 0.3937, 0.6248, 0.0389], ["As", 0.6188, 0.3627, 0.042], ["As", 0.8955, 0.1396, 0.0399], ["As", 0.6377, 0.8798, 0.0332], ["As", 0.8786, 0.6329, 0.0505], ["Ga", 0.9944, 0.3128, 0.9992], ["Ga", 0.238, 0.0169, 0.0126], ["Ga", 0.9734, 0.7554, 0.9982], ["Ga", 0.2779, 0.4992, 0.9914], ["Ga", 0.4696, 0.2591, 0.9958], ["Ga", 0.7955, 0.0019, 0.9927], ["Ga", 0.5524, 0.7057, 0.9921], ["Ga", 0.7575, 0.502, 0.0114], ["O", 0.0066, 0.0722, 0.895], ["Mg", 0.2259, 0.2493, 0.9486], ["Mg", 0.5505, 0.4918, 0.8281], ["O", 0.7241, 0.2198, 0.4845], ["Mg", 0.4845, 0.971, 0.6318], ["O", 0.9144, 0.8977, 0.9715], ["Mg", 0.0602, 0.8468, 0.6797], ["Mg", 0.7702, 0.1414, 0.7167], ["Mg", 0.9563, 0.7632, 0.594], ["O", 0.3696, 0.2005, 0.6989], ["O", 0.5109, 0.6217, 0.5557], ["Mg", 0.9468, 0.4651, 0.6385], ["Mg", 0.9299, 0.004, 0.6381], ["Mg", 0.5883, 0.1197, 0.5748], ["O", 0.5044, 0.4072, 0.4876], ["O", 0.8918, 0.0312, 0.4952], ["O", 0.3159, 0.0393, 0.6218], ["O", 0.8943, 0.8159, 0.8671], ["Mg", 0.3798, 0.6049, 0.9068], ["Mg", 0.5335, 0.1218, 0.7035], ["Mg", 0.9388, 0.8121, 0.7964], ["O", 0.7165, 0.4783, 0.7319], ["Mg", 0.6088, 0.534, 0.5164], ["O", 0.2784, 0.1805, 0.8013], ["O", 0.7377, 0.0812, 0.8507], ["O", 0.487, 0.491, 0.8838], ["Mg", 0.7171, 0.5218, 0.6014], ["Mg", 0.1107, 0.6654, 0.9181], ["Mg", 0.819, 0.881, 0.7243], ["O", 0.9513, 0.7039, 0.5383], ["Mg", 0.3632, 0.1036, 0.8871], ["Mg", 0.0237, 0.2745, 0.5903], ["O", 0.7166, 0.7345, 0.7193], ["O", 0.8927, 0.1406, 0.7572], ["O", 0.4453, 0.952, 0.6916], ["Mg", 0.6984, 0.7296, 0.795], ["O", 0.4731, 0.4356, 0.7441], ["Mg", 0.2989, 0.6471, 0.6924], ["O", 0.6185, 0.6127, 0.4623], ["Mg", 0.683, 0.4186, 0.6774], ["O", 0.819, 0.6587, 0.6164], ["O", 0.7517, 0.4741, 0.5432], ["O", 0.776, 0.9017, 0.7901], ["Mg", 0.4593, 0.7578, 0.8153], ["O", 0.1013, 0.2337, 0.73], ["O", 0.9525, 0.5532, 0.6921], ["Mg", 0.3424, 0.6335, 0.5314], ["O", 0.7921, 0.3888, 0.6312], ["O", 0.005, 0.4412, 0.77], ["Mg", 0.0501, 0.0326, 0.747], ["Mg", 0.5462, 0.2283, 0.4907], ["O", 0.5558, 0.6268, 0.7933], ["Mg", 0.5894, 0.0387, 0.9326], ["O", 0.024, 0.0046, 0.81], ["O", 0.2301, 0.3023, 0.49], ["Mg", 0.3326, 0.5231, 0.7661], ["O", 0.556, 0.0626, 0.4723], ["O", 0.0138, 0.1016, 0.5969], ["Mg", 0.7313, 0.2181, 0.6364], ["Mg", 0.1596, 0.8115, 0.7601], ["Mg", 0.8853, 0.081, 0.5575], ["Mg", 0.8421, 0.7953, 0.9249], ["Mg", 0.0661, 0.8979, 0.858], ["O", 0.8632, 0.4062, 0.9809], ["Mg", 0.4974, 0.3262, 0.9083], ["O", 0.0376, 0.5484, 0.8764], ["O", 0.2491, 0.4925, 0.7129], ["O", 0.1374, 0.8386, 0.9132], ["O", 0.7874, 0.5534, 0.891], ["Mg", 0.5806, 0.5882, 0.736], ["O", 0.2537, 0.9916, 0.8537], ["O", 0.465, 0.9081, 0.7827], ["O", 0.4924, 0.1812, 0.9476], ["O", 0.324, 0.7898, 0.5586], ["O", 0.2358, 0.6908, 0.4864], ["O", 0.2144, 0.0214, 0.5401], ["Mg", 0.086, 0.43, 0.7137], ["Mg", 0.0658, 0.6874, 0.4943], ["O", 0.6795, 0.9879, 0.7147], ["Mg", 0.2355, 0.8711, 0.512], ["Mg", 0.0301, 0.1903, 0.6767], ["Mg", 0.4985, 0.7959, 0.5679], ["O", 0.0976, 0.7652, 0.8163], ["O", 0.3513, 0.3583, 0.9732], ["Mg", 0.931, 0.1997, 0.4776], ["Mg", 0.2493, 0.7588, 0.6109], ["O", 0.6776, 0.6058, 0.9787], ["Mg", 0.59, 0.8449, 0.6965], ["Mg", 0.7494, 0.8261, 0.6173], ["Mg", 0.8711, 0.536, 0.7519], ["Mg", 0.6301, 0.5496, 0.9217], ["O", 0.3057, 0.7045, 0.7728], ["Mg", 0.2574, 0.1803, 0.7435], ["Mg", 0.7209, 0.0174, 0.4777], ["O", 0.472, 0.7028, 0.7066], ["O", 0.4599, 0.203, 0.544], ["O", 0.2438, 0.5808, 0.9446], ["Mg", 0.8404, 0.1162, 0.8977], ["Mg", 0.8897, 0.8562, 0.5179], ["O", 0.0882, 0.022, 0.6762], ["Mg", 0.899, 0.6392, 0.854], ["O", 0.7482, 0.1097, 0.9522], ["Mg", 0.5472, 0.8188, 0.8997], ["Mg", 0.6213, 0.3354, 0.7553], ["O", 0.8855, 0.3486, 0.4497], ["Mg", 0.9279, 0.4897, 0.9252], ["O", 0.3485, 0.7248, 0.8647], ["O", 0.0264, 0.4636, 0.5807], ["Mg", 0.3871, 0.2001, 0.6375], ["O", 0.5528, 0.1337, 0.6341], ["O", 0.3529, 0.8847, 0.4623], ["O", 0.7461, 0.1768, 0.5744], ["Mg", 0.1542, 0.0055, 0.5995], ["Mg", 0.9153, 0.539, 0.5412], ["O", 0.3462, 0.6372, 0.6335], ["Mg", 0.3707, 0.0518, 0.5587], ["O", 0.0492, 0.2755, 0.8336], ["O", 0.8535, 0.6557, 0.7965], ["O", 0.0695, 0.3224, 0.9498], ["O", 0.5802, 0.5178, 0.6389], ["Mg", 0.7508, 0.3884, 0.8726], ["O", 0.8662, 0.2911, 0.9015], ["Mg", 0.3767, 0.3792, 0.6956], ["Mg", 0.3103, 0.3077, 0.8397], ["Mg", 0.0381, 0.2532, 0.8939], ["Mg", 0.3316, 0.0131, 0.7994], ["Mg", 0.0666, 0.9785, 0.94], ["Mg", 0.7641, 0.2847, 0.9518], ["O", 0.6615, 0.3626, 0.8212], ["Mg", 0.8596, 0.0563, 0.8064], ["O", 0.8782, 0.8485, 0.663], ["Mg", 0.4266, 0.5055, 0.6028], ["Mg", 0.132, 0.4202, 0.5293], ["Mg", 0.2029, 0.4034, 0.6112], ["O", 0.5823, 0.815, 0.6312], ["O", 0.4454, 0.9578, 0.9094], ["O", 0.0921, 0.132, 0.4629], ["Mg", 0.8372, 0.6759, 0.6781], ["O", 0.61, 0.7973, 0.845], ["O", 0.0593, 0.8618, 0.4897], ["O", 0.0281, 0.5167, 0.4906], ["O", 0.3607, 0.3697, 0.6337], ["O", 0.2578, 0.4777, 0.8197], ["O", 0.224, 0.8017, 0.6961], ["O", 0.8537, 0.911, 0.5784], ["O", 0.9606, 0.667, 0.9506], ["O", 0.2333, 0.9879, 0.7486], ["O", 0.4652, 0.225, 0.8608], ["Mg", 0.3453, 0.3293, 0.535], ["O", 0.8619, 0.1392, 0.6656], ["Mg", 0.0827, 0.4456, 0.826], ["O", 0.5051, 0.6914, 0.9377], ["O", 0.7501, 0.8418, 0.4817], ["Mg", 0.2675, 0.9898, 0.6846], ["Mg", 0.6084, 0.197, 0.8285], ["Mg", 0.1401, 0.1224, 0.8377], ["O", 0.5157, 0.9647, 0.5695], ["Mg", 0.7877, 0.3047, 0.5364], ["O", 0.6496, 0.3769, 0.9258], ["O", 0.1838, 0.0834, 0.9671], ["Mg", 0.2286, 0.6599, 0.8263], ["O", 0.1896, 0.2787, 0.5683], ["Mg", 0.3802, 0.8371, 0.7345], ["Mg", 0.5107, 0.6685, 0.6501], ["O", 0.2921, 0.4862, 0.5566], ["O", 0.6956, 0.8924, 0.9198], ["Mg", 0.2983, 0.8702, 0.8923], ["Mg", 0.6187, 0.9859, 0.7735], ["Mg", 0.994, 0.2709, 0.7758], ["O", 0.2329, 0.2287, 0.8897], ["O", 0.9594, 0.2509, 0.533], ["O", 0.5971, 0.1565, 0.7701], ["Mg", 0.7387, 0.9015, 0.8569], ["O", 0.6543, 0.2585, 0.6966], ["O", 0.0996, 0.8352, 0.616], ["Mg", 0.141, 0.1688, 0.5241], ["O", 0.9942, 0.858, 0.7388], ["O", 0.07, 0.3428, 0.6498]]}, "definitions": "The barrier for holes is the channel's valence edge less the insulator's, and that for electrons is the insulator's conduction edge less the channel's. By our own rule, the glass's valence edge passes over one filled level for every 20 anions, which in oxides usually puts it 0.2 to 0.7 eV under the highest, and with nitrogen can put it further. Its conduction edge passes over up to as many empty levels that are spread over fewer than ten atoms.", "run_times": ["r²SCAN and HSE06 on the channel's crystal in our DFT code (8 atoms): 46 s on 16 vCPUs (Intel Xeon).", "melt, quench and vibrations of the glass with PET-MAD, 6 runs (132 atoms): 2,167 to 2,276 s each on 4 vCPUs (AMD EPYC).", "r²SCAN relaxation of the glass in our DFT code, 6 runs (132 atoms): 111 to 925 s each on 16 vCPUs (AMD EPYC, Intel Xeon).", "levels of the glass in our DFT code, once with HSE06 and twice with dielectric-dependent PBE0, 6 runs (132 atoms): 323 to 548 s each on 16 vCPUs (AMD EPYC).", "melt and quench of the insulator on the channel with PET-MAD, 10 runs (266 atoms): 1,329 to 1,703 s each on 16 vCPUs (AMD EPYC).", "r²SCAN relaxation of the stack in our DFT code, 10 runs (266 atoms): 196 to 544 s each on 16 vCPUs (AMD EPYC, Intel Xeon)."]}